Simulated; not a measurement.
{"formula": "Nb2PdCu", "space_group": "P4/mmm", "property": "relaxed structure and formation energy", "method": {"name": "r²SCAN", "program": "dft", "known_error": "On alloys and other crystals with few anions or none in our tests, it missed measured formation enthalpies by 0.05 eV per atom and volumes by 1.5% on average. Its competing phases and elements may have used any of our builds. Put on one zero, their energies agreed within 0.13 meV per atom in nine of ten, but about one magnetic run in fifty ended in another state."}, "notes": ["A learned potential took the relaxation's first steps, and DFT finished it. No distortion of lower symmetry was looked for, except any that an order of spins or orbitals brings, so the crystal may be unstable against one.", "The hull is built from a list of measured and predicted phases of these elements, in the same method. Most of those were relaxed by a learned potential and then loosely by DFT, which in a few left the potential's cell as it was.", "In our tests the cohesive energies of 22 transition metals missed by 0.4 eV per atom on average, and a compound carries its elements' errors in proportion.", "The states at the Fermi level are averaged over about 0.1 eV.", "The formation energy is relative to bcc Nb, fcc Pd (ferromagnetic in r²SCAN, unlike the real metal; the moments lower that metal by about 10 meV per Pd atom) and fcc Cu.", "Our list of phases has no other structure of this formula, so none was compared."], "values": {"formation_energy_eV_per_atom": -0.114, "energy_above_hull_meV_per_atom": 69, "cohesive_energy_eV_per_atom": 5.33, "band_gap_eV": 0.0, "states_at_fermi_level_per_eV_per_atom": 0.65, "unenhanced_sommerfeld_coefficient_mJ_per_K2_per_mol_of_atoms": 1.52, "density_g_per_cm3": 9.55, "volume_Å3_per_atom": 15.46, "magnetic_order": "none", "dimensions_of_bonding": 3, "is_polar": false, "nearest_neighbours_Å": {"Nb–Nb": 2.75, "Pd–Cu": 2.75}, "neighbours": {"Nb": "4 Nb at 2.75 Å, 4 Pd at 2.82 Å and 4 Cu at 2.82 Å [cuboctahedron]", "Pd": "4 Cu at 2.75 Å and 8 Nb at 2.82 Å [cuboctahedron]", "Cu": "4 Pd at 2.75 Å and 8 Nb at 2.82 Å [cuboctahedron]"}, "shortest_distances_of_other_pairs_Å": {"Pd–Pd": 3.89, "Cu–Cu": 3.89}, "lowest_mixture_of_other_formulas": [{"formula": "Nb2Pd", "space_group": "Fmmm", "share_of_atoms": 0.75, "formation_energy_eV_per_atom": -0.244, "structure_is_from": "the Materials Project"}, {"formula": "Cu", "share_of_atoms": 0.25}], "energy_above_that_mixture_meV_per_atom": 69}, "structure": {"cell": {"a": 3.892, "c": 4.084}, "sites": [["Nb", "2e", 0, 0.5, 0.5], ["Pd", "1a", 0, 0, 0], ["Cu", "1c", 0.5, 0.5, 0]], "relaxed_in": "r²SCAN", "before_relaxation": {"source": "a calculated one from the Alexandria database", "space_group": "P4/mmm", "cell": {"a": 3.936, "c": 4.104}, "sites": [["Nb", "2e", 0, 0.5, 0.5], ["Pd", "1a", 0, 0, 0], ["Cu", "1c", 0.5, 0.5, 0]]}}, "notes_on_the_results": {"notes": ["No lower state came from starting with parallel or opposed spins."]}, "run_times": {"relaxation_and_ground_state": ["The learned potential PET-MAD, first guess at the structure, which DFT may not use (4 atoms): 10 s on 4 vCPUs (Intel Xeon).", "r²SCAN single point, 12 runs: from 3 s (4 atoms, 588 k-points, light settings) to 18 s (8 atoms, 250 k-points, spin-polarised, light settings) on 4 vCPUs, summing to 1.8 min.", "r²SCAN relaxation (4 atoms, 588 k-points, 5 steps): 9 s on 4 vCPUs (AMD EPYC).", "r²SCAN relaxation (4 atoms, 3,380 k-points, 5 steps): 12 s on 16 vCPUs (AMD EPYC).", "r²SCAN single point with band energies (4 atoms, 686 k-points, bands at 307 k-points): 10 s on 4 vCPUs (AMD EPYC).", "Together these used 12 vCPU-minutes."]}}